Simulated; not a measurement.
{"molecule": "Ge(SH)", "what": "The cross section and rate for the ionisation of (sulfanyl)germanium by electrons, with its polarisability, in the gas", "formula": "HGeS", "ligands": {"SH": "sulfanyl"}, "about": "Each species is calculated as one molecule in vacuum, in its lowest form found. Molecules are chosen to fill series, and some have never been made.", "series": ["The ions of M(SH), in the gas", "The ions of GeX, in the gas", "The ions of Ge(SH)ₙ, in the gas"], "method": {"structure": "The lowest form found of the neutral, a doublet, from starts that the learned potential OrbMol-v2 proposed. It was relaxed in ωB97X-D3(BJ), in PySCF.", "cross_section": "The binary-encounter-Bethe (BEB) model of Kim and Rudd (Phys. Rev. A 50, 3954), a formula with no fitted constant, on the binding and kinetic energies of Hartree–Fock orbitals from PySCF 2.15.1. Those are in def2-TZVP. The level with the largest share (96%) of the orbital that ωB97X-D3(BJ)'s ion lacks is moved to ωB97M-V's vertical ionisation energy, as is any that lies above that, and the others keep Hartree–Fock's energies, which are often too deep. The rates depend strongly on those levels, so they're rougher than the peak. It's the total over all the ions that a collision gives, but leaves out excitation followed by autoionisation. Orbitals of like energies are listed together. Atoms beyond Ne have that basis uncontracted, and SBKJC core potentials, after Huo and Kim (Chem. Phys. Lett. 319, 576). Ionisation from those cores is left out.", "on_G₀W₀'s_levels": "The same sum, on ωB97X-D3(BJ)'s orbitals in that basis, with their binding energies from PySCF's G₀W₀ (density-fitted, by analytic continuation), and with no level moved. Each estimates a band of the photoelectron spectrum, without spin–orbit coupling, though beyond about 20 eV a real band often breaks up into satellites. Levels that DFT puts deeper than 40 eV only keep DFT's energies, and are marked so. A level's make-up is Löwdin's, in the free atoms' orbitals. Each spin has levels of its own, which only roughly stand for the ion's multiplets.", "dipole_and_polarisability": "ωB97M-V without its VV10 term, in PySCF, with all electrons in x2c-TZVPPall and diffuse functions. The polarisability is the electronic part alone, from the dipole in small static fields."}, "checks_against_measurements": ["On 13 measured peak cross sections of main-group molecules (etchants, CO2 and halides of Si, Ga, Ge and Sn), BEB on Hartree–Fock's levels is off by a mean of 1.54 Å² (20.6%), and it misses the limits that were set beforehand (20% in values, 50% in their differences, and 85% of those with the right sign). Its mean signed error is -9.8%, and its largest is 3.71 Å². Its differences between related molecules are 38% off, and 10 of the 11 that are clearly not zero have the right sign. On those 13, BEB on G₀W₀'s levels is off by 22.7%, and misses the limits too. On 7 more (alcohols, oxides of nitrogen and C2H2), which are too few to judge, the two are off by 12.5% and 20.6%, or 16.1% and 19.5% with a rough value for SiMe4.", "The rates, and the cross sections away from the peak, aren't checked.", "On 240 measured photoelectron bands up to 20 eV, of 50 small closed-shell molecules with no metal (matched in order), G₀W₀ is off by a mean of 0.24 eV (1.6%) and at most 1.0 eV, which passes the limit of 3% that was set beforehand. On 58 measured first bands of closed shells, many with heavy atoms, G₀W₀ is off by a mean of 0.15 eV (1.3%) and at most 0.5 eV, which passes the limit of 3% that was set beforehand. Radicals' aren't checked.", "On 16 measured polarisabilities (of hydrides, halides, three metallocenes and OsO4), ωB97M-V is off by a mean of 0.31 Å³ (3.6%), which passes the limit of 6% that was set beforehand, as do its trends. It had no case like this one, so this counts as unchecked."], "vertical_ionisation_energy_eV": {"ωB97M-V": 7.33, "PBE0-D3(BJ)": 7.44, "r²SCAN-D4": 7.53, "B2GP-PLYP-D3(BJ)": 7.35, "CCSD(T)": 7.4}, "Hartree–Fock_orbitals_[binding_eV,kinetic_eV,electrons]": [[7.7, 11.7, 1, "moved to the ionisation energy"], [10.1, 15.1, 1], [10.6, 16.3, 3], [13.9, 16.1, 1], [14.5, 16.6, 1], [16.5, 13.8, 1], [17.8, 12.1, 1], [26.3, 11.2, 2]], "BEB_cross_section_Å²": {"8 eV": 0.16, "10 eV": 0.633, "12 eV": 1.54, "15 eV": 2.98, "20 eV": 5.01, "30 eV": 7.24, "50 eV": 8.37, "70 eV": 8.15, "100 eV": 7.4, "200 eV": 5.32, "500 eV": 2.89, "1000 eV": 1.7}, "its_peak": {"eV": 53, "Å²": 8.38}, "BEB_rate_coefficient_for_Maxwellian_electrons_m³_per_s": {"kT = 2 eV": {"value": 8.4e-16, "with_the_methods'_highest_and_lowest_ionisation_energies": [7.6e-16, 8.4e-16]}, "kT = 3 eV": {"value": 4.5e-15, "with_the_methods'_highest_and_lowest_ionisation_energies": [4.3e-15, 4.5e-15]}, "kT = 5 eV": {"value": 2.1e-14, "with_the_methods'_highest_and_lowest_ionisation_energies": [2e-14, 2.1e-14]}, "kT = 10 eV": {"value": 8.1e-14, "with_the_methods'_highest_and_lowest_ionisation_energies": [7.9e-14, 8.1e-14]}}, "on_G₀W₀'s_levels": {"G₀W₀_levels_[binding_eV,kinetic_eV,electrons,make-up]": [[7.5, 12.0, 1, "92% Ge 4p"], [10.2, 16.2, 2, "68% S 3p"], [10.4, 16.4, 2, "70% S 3p"], [13.4, 16.6, 1, "53% S 3p"], [13.8, 16.8, 1, "52% S 3p"], [15.7, 12.8, 1, "52% Ge 4s, 35% S 3p"], [16.3, 12.0, 1, "59% Ge 4s, 28% S 3p"], [22.7, 11.2, 2, "68% S 3s"]], "BEB_cross_section_Å²": {"8 eV": 0.121, "10 eV": 0.573, "12 eV": 1.53, "15 eV": 3.03, "20 eV": 5.19, "30 eV": 7.58, "50 eV": 8.76, "70 eV": 8.52, "100 eV": 7.72, "200 eV": 5.53, "500 eV": 3.0, "1000 eV": 1.76}, "its_peak": {"eV": 52, "Å²": 8.77}, "BEB_rate_coefficient_for_Maxwellian_electrons_m³_per_s": {"kT = 2 eV": 8.1e-16, "kT = 3 eV": 4.5e-15, "kT = 5 eV": 2.1e-14, "kT = 10 eV": 8.4e-14}, "agreement": "Its first level, at 7.46 eV, is 2% above ωB97M-V's vertical ionisation energy. Its peak is 5% above that on Hartree–Fock's levels, and its rate at kT = 3 eV is 1% below theirs."}, "in_ωB97M-V": {"dipole_moment_D": 1.03, "mean_polarisability_Å³": 8.95}, "atoms_in_ωB97X-D3(BJ)_Å": "Ge 0.000 0.000 0.000; S -0.471 1.411 1.616; H 0.287 2.447 1.220", "run_times": ["ωB97X-D3(BJ) relaxations of a neutral species, with its vibrations, and its single points in four functionals and with spin–orbit coupling, and its ions at that structure, its Hartree–Fock orbitals and its dipole in small fields, in PySCF (3 atoms): 124 s on 4 vCPUs (AMD EPYC).", "ωB97X-D3(BJ) single points of a neutral and its cation, with the neutral's Hartree–Fock orbitals and G0W0 levels, in PySCF (3 atoms): 23 s on 4 vCPUs (Intel Xeon)."]}